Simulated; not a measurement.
{"formula": "Ca4Ag3F12", "space_group": "Im-3", "property": "band gap", "method": {"name": "HSE06, without phonons or spin–orbit coupling", "program": "dft", "known_error": "In our tests HSE06 and r²SCAN disagreed on which magnets are half-metals, as on Co₂MnSi and Co₂FeSi, and we have no test of one spin's gap against measurement."}, "notes": ["HSE06 exaggerates a metal's splitting of the spins, and can make a half-metal of one that really has no such gap, or no moments.", "The calculation keeps the crystal's symmetry, so it could miss a gap that needs orbitals or charges to order, or atoms to pair.", "The remaining notes are on the crystal's structure and ground state.", "Without a U, r²SCAN can turn an insulating oxide or halide with moments into a metal.", "r²SCAN can give a metal moments that are too large, or that the real one lacks, and can choose the wrong order."], "caution": "The crystal's structure or ground state is in some doubt; see the notes after the results.", "structure": {"cell": {"a": 8.499}, "sites": [["Ag", "6b", 0, 0.5, 0.5], ["Ca", "8c", 0.25, 0.25, 0.25], ["F", "24g", 0, 0.1914, 0.3156]], "relaxed_in": "r²SCAN", "starting_structure": "a calculated one from the Alexandria database"}, "values": {"band_gap_eV": 0.0, "gap_of_one_spin_eV": 5.13, "sizes_of_the_largest_moments_within_atomic_spheres_μB": {"Ag": 0.23}}, "ground_state": {"method": "r²SCAN", "program": "dft", "energy_above_hull_meV_per_atom": 82, "band_gap_eV": 0.0, "magnetic_order": "ferromagnetic", "kind_of_order_is_decided_in_this_method": false}, "notes_on_the_results": {"notes": ["It is a half-metal in HSE06: the majority spin has a gap of 5.13 eV, with the Fermi level about 1.1 eV above the gap's lower edge.", "In r²SCAN it is a half-metal too.", "The remaining notes are on the crystal's structure and ground state.", "The magnetic order is undecided, since the lowest states are too close to rank with confidence."]}, "run_times": {"this_property": ["HSE06 single point with band energies (19 atoms, 4×4×4 k-mesh, bands at 2 k-points, spin-polarised): 2.5 min on 16 vCPUs (AMD EPYC).", "PBEsol+U single point (19 atoms, 2×2×2 k-mesh, spin-polarised): 7 s on 4 vCPUs (AMD EPYC).", "HSE06 single point (19 atoms, 4×4×4 k-mesh, spin-polarised): 84 s on 16 vCPUs (AMD EPYC).", "Together these used 62 vCPU-minutes."]}}